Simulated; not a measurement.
{"formula": "Zr3Ni3As4", "space_group": "I-43d", "property": "spin–orbit splittings at the band edges", "method": {"name": "r²SCAN with spin–orbit coupling", "program": "dft", "known_error": "In our tests on 11 semiconductors with no atom heavier than tellurium, r²SCAN's split-off energies were typically 5% under the measured ones (in Carrier and Wei, arXiv:cond-mat/0403409), while its gaps are usually too narrow, and its spin splittings have had only one test against measurement (Sakano et al., arXiv:1205.3005)."}, "notes": ["The bands, and so the gap, were made self-consistent with spin–orbit coupling, with no atom moved.", "Coordinates of k are in the reciprocal axes of the conventional cell."], "values": {"r²SCAN_gap_without_the_coupling_eV": 0.9, "r²SCAN_gap_with_the_coupling_eV": 0.88, "valence_top_at": "near k = (0.29, 0.29, 0)", "conduction_bottom_at": "Γ", "valence_spin_splitting_meV": 34, "conduction_spin_splitting_meV": 0}, "structure": {"cell": {"a": 8.632}, "sites": [["Zr", "12a", 0.375, 0, 0.25], ["Ni", "12b", 0.875, 0, 0.25], ["As", "16c", 0.0799, 0.0799, 0.0799]], "relaxed_in": "r²SCAN", "starting_structure": "a calculated one from the Open Quantum Materials Database"}, "ground_state": {"method": "r²SCAN", "program": "dft", "energy_above_hull_meV_per_atom": 14, "magnetic_order": "none"}, "notes_on_the_results": {"notes": ["Without the coupling, neither edge is a threefold level that lies clear of the other bands, so no split-off energy is given.", "Spins at the valence edge: the band's two branches lie 34 meV apart. The edge is a valley away from the k-points at which time reversal makes them meet, so it has no linear coefficient.", "Spins at the conduction edge: the band's two branches lie within 1 meV of each other. At Γ the level is fourfold, or nearly, so no one linear coefficient describes it.", "The remaining notes are on the crystal's structure and ground state.", "At its size, the gap in r²SCAN is typically 20 to 40% too narrow, by our tests, and can be under half the real one."]}, "run_times": {"this_property": ["r²SCAN+SOC single point with band energies (20 atoms, 4×4×4 k-mesh, with a search for the band edges over many further k-points): 62 s on 16 vCPUs (AMD EPYC)."]}}